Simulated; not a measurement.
{"what": "The passage of one Pd atom through monolayer 1H-MoS₂ with no defect, at 6% biaxial tension.", "series": ["Metals through monolayer 1H-MoS₂ with no defect, at 6% biaxial tension (the metal changes)", "Pd through monolayer 1H-MoS₂ with no defect, under biaxial tension (the strain changes)"], "method": "Plane-wave PAW DFT in our DFT code, with a smooth cutoff about 450 eV, Gaussian smearing of 0.01 eV, a dipole correction and a search for lower electronic states at each minimum and top. Structures, and every value that names no other method, are from r²SCAN+rVV10 on Γ alone, at its own lattice constant. The values of HSE06+rVV10, rev-vdW-DF2, RPBE are single points at those structures, and not their own minima or saddles. HSE06's rVV10 has our DFT code's own fitted damping. RPBE has no dispersion. Each value under energies includes the change that r²SCAN+rVV10 gave on a Γ-centred 3×3 k-mesh. The periodic cell is neutral, with one guest, and the sheet free-standing, with no substrate, metal film or field. Energies are static, with no zero-point or thermal terms, and with collinear spin and no spin–orbit coupling.", "search": "The learned potential PET-MAD-S 1.6 proposed the structures: it dropped the atom on up to ten spots of each face (or of one, where they're alike) and put it at 16 random places in the sheet, all within 2.5 Å of the cell's middle, and relaxed 7 ways through, of which 1 had its minima relaxed in DFT. The minima and tops given here were then relaxed in r²SCAN+rVV10, with every atom free and the cell fixed, the tops by a climbing elastic band. The atom was also dropped on any of the usual sites that those lacked in r²SCAN+rVV10 itself. The path is the lowest over all those hops, which may be joined through copies by symmetry. Hops that looked far lower than the highest weren't climbed. No path was tried on which the atom stays behind in place of one of the sheet's, so a lower route may exist.", "lab_check": "The barriers are unchecked, as we found no measured one for a metal's passage through a known opening. Against related measurements, mostly on supported sheets or bulk crystals, r²SCAN+rVV10 missed two of our marks. Taking a top under the free atom's energy plus 0.3 eV as passable, it gave 4 of 5 reported outcomes (3 of them inferred with DFT's help), but not the only one that was blocked, Au at bilayer silica. For K on graphene it gave a binding 46% (0.46 eV) stronger, and a height just over 7% lower, than those on graphite, against marks of 25% and 7%. It met our marks on 6 bond lengths in graphene's holes (1.2% off on average; 4 are EXAFS fits of N-doped carbon powders) and on adatoms' sites and magnetism (5 of 6 right, but not Co's site).", "known_errors": "The search can miss a lower path or minimum. A second one, with other random starts and twice the effort, moved 5 of 58 random cases' barriers by over 0.1 eV: one down by 0.4 eV (53%), and four up by 8 to 14%. Another learned potential led DFT to a barrier over 0.1 eV lower in 2 of 27 (by 4 to 5%), and to such a deeper minimum in 1 of 28 (by 7% of its binding). Cells about twice as large moved 10 barriers by 0.05 eV on average (1.5% of their mean, but 45% of the smallest), and their binding energies by up to 7%, though the cases that depend most on the k-mesh weren't among them. In 4 cases VASP, on the same structures, differed by up to 0.02 eV in the barrier (at most 8%) and up to 0.13 eV in the binding energy (29% of that one).", "definitions": "A minimum counts if the guest has pulled none of the sheet's atoms from its place, or else only where no other was found. A landing is the lowest such one that an atom dropped from that side relaxed into, which can lie within the sheet, or at which the proposed paths stopped at over 2.1 Å from the middle on that side, if the way from there has the same top. A barrier is the path's top over that landing, so it leaves out the energy to get away again afterwards. The binding energy is the free atom's and the empty sheet's, less that of the deepest minimum that counts, which needn't lie on the path. A height is over the sheet's middle plane, as that lies about the atom. The solid metal is fcc Pd.", "empty_sheet": {"cell": "Mo27S54", "unstrained_lattice_constant_A": 3.172, "faces_are_alike": true, "widest_straight_channel_radius_to_the_nuclei_A": 1.94, "cell_moment_muB": {"r²SCAN+rVV10": 0.0, "HSE06+rVV10": 0.0, "rev-vdW-DF2": 0.0, "RPBE": 0.0}, "highest_filled_and_lowest_empty_level_from_the_upper_vacuum_eV": {"r²SCAN+rVV10": [-5.82, -5.29], "HSE06+rVV10": [-6.12, -5.25]}}, "free_atom_moment_muB": {"r²SCAN+rVV10": 0.0, "HSE06+rVV10": 0.0, "rev-vdW-DF2": 0.0, "RPBE": 0.0}, "outcome": "In r²SCAN+rVV10 the cell's moment is 0 μB at the upper landing and 2 at the top, so the barrier assumes that the spin changes freely on the way.", "energies": {"barrier_from_above_eV": {"r²SCAN+rVV10": 2.22, "HSE06+rVV10": 1.96, "rev-vdW-DF2": 2.37, "RPBE": 2.65}, "binding_energy_eV": {"r²SCAN+rVV10": 3.0, "HSE06+rVV10": 2.49, "rev-vdW-DF2": 2.68, "RPBE": 1.87}, "top_over_the_free_atom_eV": {"r²SCAN+rVV10": -0.78, "HSE06+rVV10": -0.53, "rev-vdW-DF2": -0.31, "RPBE": 0.77}, "deepest_minimum_over_the_solid_metal_eV": {"r²SCAN+rVV10": 1.44}, "top_over_the_solid_metal_eV": {"r²SCAN+rVV10": 3.66}}, "agreement": {"barrier_from_above": "The 4 functionals span 0.69 eV (31% of r²SCAN+rVV10's value), and agree on the sign.", "binding_energy": "The 4 functionals span 1.13 eV (38% of r²SCAN+rVV10's value), and agree on the sign.", "top_over_the_free_atom": "The 4 functionals span 1.55 eV (199% of r²SCAN+rVV10's value), and differ in sign."}, "rates": {"about": "log₁₀ of the passages a second of an atom at the upper landing, by Arrhenius's law with an assumed, and not calculated, attempt frequency of 10¹³ per second. It leaves out getting away on the far side, and the atom's leaving by easier ways.", "at_100_C": {"r²SCAN+rVV10": -17.0, "HSE06+rVV10": -13.5, "rev-vdW-DF2": -19.0, "RPBE": -22.8, "spread_in_decades": 9.3}, "at_400_C": {"r²SCAN+rVV10": -3.6, "HSE06+rVV10": -1.7, "rev-vdW-DF2": -4.7, "RPBE": -6.8, "spread_in_decades": 5.2}}, "landing_from_above": {"height_A": 2.68, "nearest_neighbours_A": {"S": [2.35, 2.35, 2.35], "Mo": [2.68]}, "guest_hirshfeld_moment_muB": 0.0, "guest_bader_charge_e": 0.23, "largest_move_of_a_sheet_atom_A": 0.11, "cell_moment_muB": {"r²SCAN+rVV10": 0.0, "HSE06+rVV10": 0.0, "rev-vdW-DF2": 0.0, "RPBE": 0.0}, "highest_filled_and_lowest_empty_level_from_the_upper_vacuum_eV": {"r²SCAN+rVV10": [-5.59, -5.1], "HSE06+rVV10": [-5.9, -5.09]}}, "top_of_the_path": {"height_A": 1.27, "nearest_neighbours_A": {"S": [2.26, 2.29, 2.64], "Mo": [2.56, 2.82, 2.87]}, "guest_hirshfeld_moment_muB": 0.04, "guest_bader_charge_e": 0.05, "sheet_bonds_opened": ["Mo–S from 2.45 to 4.13 Å", "Mo–S from 2.45 to 3.37 Å"], "largest_move_of_a_sheet_atom_A": 1.15, "cell_moment_muB": {"r²SCAN+rVV10": 2.0, "HSE06+rVV10": 2.0, "rev-vdW-DF2": 2.0, "RPBE": 2.0}, "highest_filled_and_lowest_empty_level_from_the_upper_vacuum_eV": {"r²SCAN+rVV10": [-5.87, -5.43], "HSE06+rVV10": [-6.2, -5.38]}, "energy_of_bending_the_sheet_alone_eV": 4.46}, "path": {"about": "From above to below, in r²SCAN+rVV10, without the finer mesh. Energies count from the landing from above, and the images' include the smearing's entropy.", "steps": [{"minimum_eV": 0.0, "height_A": 2.68, "nearest_neighbours_A": {"S": [2.35, 2.35, 2.35], "Mo": [2.68]}}, {"hop": "climbed", "top_eV": 2.15, "images_height_A": [2.68, 2.77, 2.57, 2.03, 1.46, 1.27, 0.95, 0.42, 0.0], "images_eV": [0.0, 0.43, 0.36, 0.6, 1.27, 2.15, 1.82, 1.68, 1.47], "images_cell_moment_muB": [0.0, 0.0, 0.0, 0.0, 0.0, 2.0, 0.0, 0.0, 0.0], "its_dips_relaxed": [{"minimum_eV": 0.31, "height_A": 2.39, "nearest_neighbours_A": {"S": [2.29, 2.29, 2.29], "Mo": [3.08, 3.08, 3.08]}}]}, {"minimum_eV": 1.47, "height_A": 0.0, "nearest_neighbours_A": {"S": [2.29, 2.29, 2.44, 2.44], "Mo": [2.54, 2.73, 2.78]}}, {"hop": "a copy of another by symmetry", "top_eV": 2.15, "images_height_A": [-0.0, -0.42, -0.95, -1.27, -1.46, -2.03, -2.57, -2.77, -2.68], "images_eV": [1.47, 1.68, 1.82, 2.15, 1.27, 0.6, 0.36, 0.43, 0.0], "images_cell_moment_muB": [0.0, 0.0, 0.0, 2.0, 0.0, 0.0, 0.0, 0.0, 0.0], "its_dips_relaxed": [{"minimum_eV": 0.31, "height_A": -2.39, "nearest_neighbours_A": {"S": [2.29, 2.29, 2.29], "Mo": [3.08, 3.08, 3.08]}}]}, {"minimum_eV": 0.0, "height_A": -2.68, "nearest_neighbours_A": {"S": [2.35, 2.35, 2.35], "Mo": [2.68]}}]}, "structures": {"about": "Cartesian positions in Å, from r²SCAN+rVV10, of the guest and of 24 of the sheet's atoms about its way.", "cell": [[15.132, 8.737, 0.0], [-15.132, 8.737, 0.0], [0.0, 0.0, 17.0]], "empty": ["Mo 3.36 1.94 0.00", "Mo 0.00 1.94 0.00", "S 1.68 0.97 1.50", "S 1.68 0.97 -1.50", "S 0.00 3.88 1.50", "S 0.00 3.88 -1.50", "Mo -3.36 -3.88 0.00", "S -1.68 -4.85 1.50", "S -1.68 -4.85 -1.50", "Mo 0.00 -3.88 0.00", "Mo -1.68 -0.97 0.00", "S 0.00 -1.94 1.50", "S 0.00 -1.94 -1.50", "Mo 1.68 -0.97 0.00", "S 3.36 -1.94 1.50", "S 3.36 -1.94 -1.50", "Mo -5.04 -0.97 0.00", "S -3.36 -1.94 1.50", "S -3.36 -1.94 -1.50", "S -5.04 0.97 1.50", "S -5.04 0.97 -1.50", "Mo -3.36 1.94 0.00", "S -1.68 0.97 1.50", "S -1.68 0.97 -1.50"], "landing_from_above": ["Pd -1.68 -0.97 2.74", "Mo 3.37 1.95 0.00", "Mo 0.02 1.96 0.01", "S 1.70 0.98 1.51", "S 1.69 0.97 -1.50", "S 0.01 3.90 1.50", "S 0.00 3.88 -1.51", "Mo -3.37 -3.91 0.01", "S -1.68 -4.87 1.50", "S -1.68 -4.86 -1.50", "Mo 0.01 -3.91 0.01", "Mo -1.68 -0.97 0.06", "S 0.08 -1.99 1.56", "S -0.02 -1.93 -1.45", "Mo 1.71 -0.96 0.01", "S 3.38 -1.94 1.50", "S 3.36 -1.94 -1.51", "Mo -5.07 -0.96 0.01", "S -3.44 -1.99 1.56", "S -3.35 -1.93 -1.45", "S -5.06 0.98 1.51", "S -5.05 0.97 -1.50", "Mo -3.38 1.96 0.01", "S -1.68 1.07 1.56", "S -1.68 0.95 -1.45"], "top_of_the_path": ["Pd -0.58 -0.34 1.37", "Mo 3.36 1.91 0.05", "Mo 0.01 2.18 0.11", "S 1.70 0.96 1.60", "S 1.63 0.92 -1.34", "S 0.02 4.11 1.55", "S 0.03 4.00 -1.48", "Mo -3.47 -3.99 -0.01", "S -1.68 -4.87 1.47", "S -1.67 -4.84 -1.49", "Mo 0.14 -4.01 0.02", "Mo -2.67 -0.40 -0.10", "S 0.46 -2.34 1.78", "S 0.04 -2.02 -1.27", "Mo 1.84 -1.13 0.15", "S 3.56 -2.06 1.55", "S 3.42 -2.00 -1.48", "Mo -5.26 -1.17 -0.01", "S -3.54 -2.06 1.48", "S -3.57 -2.06 -1.55", "S -4.96 0.91 1.43", "S -4.92 0.87 -1.48", "Mo -3.35 2.23 -0.02", "S -1.79 1.54 1.67", "S -1.65 1.30 -1.48"]}, "run_times": ["relaxation with r²SCAN+rVV10 in our DFT code (3 atoms): 6 s on 8 vCPUs (AMD EPYC).", "starting structures, relaxed by the learned potential PET-MAD-S 1.6 (81 atoms): 42 s on 4 vCPUs (AMD EPYC).", "r²SCAN+rVV10 relaxations in our DFT code, with searches for lower electronic states, 9 runs (81 to 82 atoms): 99 to 403 s each on 16 vCPUs (AMD EPYC, Intel Xeon).", "a search for resting places and paths, by the learned potential PET-MAD-S 1.6 (82 atoms): 800 s on 8 vCPUs (Intel Xeon).", "r²SCAN+rVV10 climbing elastic band in our DFT code, with a search for lower electronic states at its top (82 atoms): 5,808 s on 16 vCPUs (Intel Xeon).", "single points in our DFT code, with searches for lower electronic states, by r²SCAN+rVV10, rev-vdW-DF2, RPBE, 4 runs (1 to 82 atoms): 143 to 2,177 s each on 16 vCPUs (AMD EPYC, Intel Xeon).", "HSE06+rVV10 single point in our DFT code, started from r²SCAN+rVV10's, with searches for lower electronic states, 2 runs (82 atoms): 47 to 60 s each on one H100.", "single points in our DFT code, with searches for lower electronic states, by r²SCAN+rVV10 (81 atoms): 342 s on 16 vCPUs (AMD EPYC).", "HSE06+rVV10 single point in our DFT code, started from r²SCAN+rVV10's, with searches for lower electronic states, 2 runs (1 to 81 atoms): 25 to 60 s each on one H200.", "r²SCAN+rVV10 relaxation of the solid metal in our DFT code (1 atoms): 8 s on 8 vCPUs (AMD EPYC)."]}